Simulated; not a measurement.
{"molecule": "InMe2(NMe3)", "what": "The cross section and rate for the ionisation of dimethyl(trimethylamine)indium by electrons, with its polarisability, in the gas", "formula": "C5H15InN", "ligands": {"Me": "methyl", "NMe3": "trimethylamine"}, "about": "Each species is calculated as one molecule in vacuum, in its lowest form found. Molecules are chosen to fill series, and some have never been made.", "series": ["The ions of MMe2(NMe3), in the gas", "The ions of In(NMe3)X2, in the gas", "The ions of InMe2L (L neutral), in the gas", "The ions of InMeₙ(NMe3), in the gas"], "method": {"structure": "The lowest form found of the neutral, a doublet, from starts that the learned potential OrbMol-v2 proposed. It was relaxed in ωB97X-D3(BJ), in PySCF.", "cross_section": "The binary-encounter-Bethe (BEB) model of Kim and Rudd (Phys. Rev. A 50, 3954), a formula with no fitted constant, on the binding and kinetic energies of Hartree–Fock orbitals from PySCF 2.15.1. Those are in def2-TZVP. The level with the largest share (99%) of the orbital that ωB97X-D3(BJ)'s ion lacks is moved to ωB97M-V's vertical ionisation energy, as is any that lies above that, and the others keep Hartree–Fock's energies, which are often too deep. The rates depend strongly on those levels, so they're rougher than the peak. It's the total over all the ions that a collision gives, but leaves out excitation followed by autoionisation. Orbitals of like energies are listed together. Atoms beyond Ne have that basis uncontracted, and SBKJC core potentials, after Huo and Kim (Chem. Phys. Lett. 319, 576). Ionisation from those cores is left out.", "on_G₀W₀'s_levels": "The same sum, on ωB97X-D3(BJ)'s orbitals in that basis, with their binding energies from PySCF's G₀W₀ (density-fitted, by analytic continuation), and with no level moved. Each estimates a band of the photoelectron spectrum, without spin–orbit coupling, though beyond about 20 eV a real band often breaks up into satellites. Levels that DFT puts deeper than 40 eV only keep DFT's energies, and are marked so. A level's make-up is Löwdin's, in the free atoms' orbitals. Each spin has levels of its own, which only roughly stand for the ion's multiplets.", "dipole_and_polarisability": "ωB97M-V without its VV10 term, in PySCF, with all electrons in x2c-TZVPPall and diffuse functions. The polarisability is the electronic part alone, from the dipole in small static fields."}, "checks_against_measurements": ["On 13 measured peak cross sections of main-group molecules (etchants, CO2 and halides of Si, Ga, Ge and Sn), BEB on Hartree–Fock's levels is off by a mean of 1.54 Å² (20.6%), and it misses the limits that were set beforehand (20% in values, 50% in their differences, and 85% of those with the right sign). Its mean signed error is -9.8%, and its largest is 3.71 Å². Its differences between related molecules are 38% off, and 10 of the 11 that are clearly not zero have the right sign. On those 13, BEB on G₀W₀'s levels is off by 22.7%, and misses the limits too. On 7 more (alcohols, oxides of nitrogen and C2H2), which are too few to judge, the two are off by 12.5% and 20.6%, or 16.1% and 19.5% with a rough value for SiMe4.", "The rates, and the cross sections away from the peak, aren't checked.", "On 240 measured photoelectron bands up to 20 eV, of 50 small closed-shell molecules with no metal (matched in order), G₀W₀ is off by a mean of 0.24 eV (1.6%) and at most 1.0 eV, which passes the limit of 3% that was set beforehand. On 58 measured first bands of closed shells, many with heavy atoms, G₀W₀ is off by a mean of 0.15 eV (1.3%) and at most 0.5 eV, which passes the limit of 3% that was set beforehand. Radicals' aren't checked.", "On 16 measured polarisabilities (of hydrides, halides, three metallocenes and OsO4), ωB97M-V is off by a mean of 0.31 Å³ (3.6%), which passes the limit of 6% that was set beforehand, as do its trends. It had no case like this one, so this counts as unchecked."], "vertical_ionisation_energy_eV": {"ωB97M-V": 5.89, "PBE0-D3(BJ)": 5.86, "r²SCAN-D4": 5.93, "B2GP-PLYP-D3(BJ)": 5.84, "CCSD(T)": 5.88}, "Hartree–Fock_orbitals_[binding_eV,kinetic_eV,electrons]": [[6.3, 19.9, 1, "moved to the ionisation energy"], [8.8, 30.3, 1], [9.5, 31.1, 1], [10.5, 37.7, 1], [10.9, 40.5, 1], [12.5, 30.0, 1], [13.2, 26.2, 1], [13.8, 26.5, 6], [14.0, 25.5, 2], [14.6, 34.1, 4], [14.9, 29.2, 2], [15.7, 27.8, 4], [18.0, 31.1, 4], [18.7, 27.3, 2], [22.8, 39.3, 2], [23.7, 41.0, 3], [24.1, 39.8, 1], [26.4, 113.5, 7], [26.6, 101.7, 3], [26.7, 49.7, 2], [26.7, 57.1, 1], [26.8, 72.7, 1], [34.5, 46.5, 2], [95.8, 89.6, 6], [143.1, 59.7, 2], [305.7, 436.0, 10], [424.7, 601.9, 2]], "BEB_cross_section_Å²": {"8 eV": 0.67, "10 eV": 1.35, "12 eV": 2.22, "15 eV": 3.88, "20 eV": 8.13, "30 eV": 14.4, "50 eV": 19.8, "70 eV": 20.9, "100 eV": 20.3, "200 eV": 16.2, "500 eV": 9.65, "1000 eV": 5.89}, "its_peak": {"eV": 74, "Å²": 20.9}, "BEB_rate_coefficient_for_Maxwellian_electrons_m³_per_s": {"kT = 2 eV": {"value": 1.7e-15, "with_the_methods'_highest_and_lowest_ionisation_energies": [1.7e-15, 1.8e-15]}, "kT = 3 eV": {"value": 7.8e-15, "with_the_methods'_highest_and_lowest_ionisation_energies": [7.7e-15, 8e-15]}, "kT = 5 eV": {"value": 3.5e-14, "with_the_methods'_highest_and_lowest_ionisation_energies": [3.5e-14, 3.6e-14]}, "kT = 10 eV": {"value": 1.5e-13, "with_the_methods'_highest_and_lowest_ionisation_energies": [1.5e-13, 1.5e-13]}}, "on_G₀W₀'s_levels": {"G₀W₀_levels_[binding_eV,kinetic_eV,electrons,make-up]": [[6.0, 22.2, 1, "45% In 5p, 24% In 5s"], [8.4, 31.5, 1, "76% C 2p"], [8.8, 32.4, 1, "77% C 2p"], [9.6, 42.1, 1, "44% N 2p, 26% C 2p"], [9.8, 43.2, 1, "48% N 2p, 22% C 2p"], [11.8, 27.4, 1, "41% C 2p, 30% In 5s"], [12.2, 26.0, 1, "43% C 2p, 33% In 5s"], [13.0, 27.1, 7, "58% C 2p, 38% H 1s"], [13.2, 26.1, 1, "58% C 2p, 37% H 1s"], [13.7, 34.4, 4, "52% C 2p, 30% H 1s"], [14.0, 29.8, 2, "57% C 2p, 41% H 1s"], [14.8, 28.5, 4, "60% C 2p, 35% H 1s"], [16.7, 32.1, 4, "50% C 2p, 23% H 1s"], [17.0, 27.5, 2, "48% C 2p, 23% N 2p"], [20.5, 41.0, 2, "36% H 1s, 23% C 2s"], [20.8, 47.8, 4, "42% C 2s, 35% H 1s"], [22.7, 117.2, 7, "96% In 4d"], [22.9, 104.2, 3, "83% In 4d"], [23.7, 39.1, 4, "46% C 2s, 29% H 1s"], [29.5, 47.2, 2, "43% N 2s, 25% C 2s"], [83.6, 89.9, 6, "100% In 4p", "DFT's"], [126.7, 60.5, 2, "99% In 4s", "DFT's"], [279.7, 435.5, 10, "99% C 1s", "DFT's"], [393.5, 601.4, 2, "100% N 1s", "DFT's"]], "BEB_cross_section_Å²": {"8 eV": 0.551, "10 eV": 1.34, "12 eV": 2.35, "15 eV": 4.67, "20 eV": 9.58, "30 eV": 16.8, "50 eV": 22.5, "70 eV": 23.6, "100 eV": 22.8, "200 eV": 18.1, "500 eV": 10.7, "1000 eV": 6.5}, "its_peak": {"eV": 72, "Å²": 23.6}, "BEB_rate_coefficient_for_Maxwellian_electrons_m³_per_s": {"kT = 2 eV": 1.7e-15, "kT = 3 eV": 8.4e-15, "kT = 5 eV": 4e-14, "kT = 10 eV": 1.8e-13}, "agreement": "Its first level, at 6.04 eV, is 2% above ωB97M-V's vertical ionisation energy. Its peak is 13% above that on Hartree–Fock's levels, and its rate at kT = 3 eV is 8% above theirs."}, "in_ωB97M-V": {"dipole_moment_D": 3.99, "mean_polarisability_Å³": 18.9}, "atoms_in_ωB97X-D3(BJ)_Å": "In 0.000 0.000 0.000; C 0.640 1.399 1.559; H 0.099 1.246 2.506; H 1.723 1.317 1.754; H 0.440 2.429 1.223; C 1.173 -0.039 -1.850; H 0.732 0.652 -2.585; H 1.189 -1.041 -2.309; H 2.213 0.280 -1.666; C 0.597 -2.056 2.381; N 1.031 -1.965 0.984; C 2.485 -1.795 0.901; C 0.602 -3.143 0.225; H 1.031 -2.944 2.881; H -0.500 -2.123 2.420; H 0.908 -1.151 2.921; H 2.783 -1.701 -0.152; H 2.778 -0.878 1.430; H 3.017 -2.655 1.352; H -0.493 -3.229 0.271; H 0.896 -3.028 -0.827; H 1.055 -4.069 0.628", "run_times": ["ωB97X-D3(BJ) relaxations of a neutral species, with its vibrations, and its single points in four functionals and with spin–orbit coupling, and its ions at that structure, its Hartree–Fock orbitals and its dipole in small fields, in PySCF (22 atoms): 1,535 s on 8 vCPUs (AMD EPYC).", "ωB97X-D3(BJ) single points of a neutral and its cation, with the neutral's Hartree–Fock orbitals and G0W0 levels, in PySCF (22 atoms): 194 s on 8 vCPUs (AMD EPYC)."]}